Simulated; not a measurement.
{"formula": "SrFeSn3", "space_group": "I4mm", "property": "electric field gradients and quadrupole couplings", "method": {"name": "r²SCAN", "program": "dft", "known_error": "In our tests on 74 crystals, none a known magnet or with a U, 83 quadrupole couplings lay typically 10% from the measured ones, but small ones can be far off, and in four salts with nearly degenerate d orbitals Fe's Mössbauer splittings were mostly 1.6 to 3 times too large."}, "notes": ["The gradients are for atoms at rest. Vzz is the tensor's principal value of largest size. A coupling is the size of eQVzz/h, for the isotope's tabulated quadrupole moment Q (Stone, IAEA, INDC(NDS)-0833, 2021). A site's number counts its element's sites in the structure's order.", "Spin–orbit coupling is left out, which can move the gradients at and beside Sn. In our tests it moved some heavy elements' by next to nothing, and Bi's in Bi₂Se₃ by over half.", "The gradients are those of the magnetic state, whose order, uneven filling of the orbitals or slight distortion can give a site a gradient or an asymmetry that the structure's symmetry forbids. Where it makes a site's atoms differ, the largest is given. An NQR line leaves out the hyperfine field of that order, which would split it.", "The remaining notes are on the crystal's structure and ground state.", "r²SCAN puts the magnetic metals Cr, Fe and Co too low in energy beside many of their compounds, so one that has been made can seem unstable, most of all where that element is among its competing phases. r²SCAN puts grey tin, the reference for Sn, about 0.1 eV per atom too far below white tin, the metal (against the real difference in Mehl et al., arXiv:2010.07168). So a metal's formation energy can be about 0.1 eV too high for each Sn atom, as our fit to measured intermetallics also finds, with a wide scatter. That changes its energy above the hull only where elemental Sn is a competing phase.", "r²SCAN can give a metal moments that are too large, or that the real one lacks, and can choose the wrong order."], "caution": "Some of these results are doubtful; see the notes after them.", "structure": {"cell": {"a": 4.85, "c": 10.99}, "sites": [["Sr", "2a", 0, 0, 0], ["Fe", "2a", 0, 0, 0.3302], ["Sn", "2a", 0, 0, 0.5597], ["Sn", "4b", 0, 0.5, 0.2453]], "relaxed_in": "r²SCAN", "starting_structure": "a calculated one from the Alexandria database"}, "values": {"sites": {"Sr": {"Vzz_1e21_V_per_m2": 0.78, "asymmetry": 0.0, "Vzz_axis": "along c (towards a neighbouring Fe)", "isotope": "87Sr", "quadrupole_coupling_size_MHz": 5.75, "highest_NQR_line_MHz": 0.958}, "Fe": {"Vzz_1e21_V_per_m2": -0.29, "asymmetry": 0.0}, "Sn1": {"Vzz_1e21_V_per_m2": -7.22, "asymmetry": 0.0}, "Sn2": {"Vzz_1e21_V_per_m2": 22.4, "asymmetry": 0.83}}}, "ground_state": {"method": "r²SCAN", "program": "dft", "energy_above_hull_meV_per_atom": 170, "magnetic_order": "ferromagnetic"}, "notes_on_the_results": {"notes": ["At Fe, Sn1 and Sn2, a coarser mesh of k-points may change the gradient by up to a quarter, or by 0.04 × 10²¹ V/m² where it is small.", "Where the asymmetry is near 1, Vzz's sign and axis say little."]}, "run_times": {"this_property": ["r²SCAN single point with electric field gradients, 2 runs (5 atoms, spin-polarised): 60 s (1,600 k-points) and 80 s (3,200 k-points) on 16 vCPUs (Intel Xeon)."]}}